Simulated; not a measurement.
{"formula": "Rb3IO5", "space_group": "Cmcm", "property": "Seebeck coefficient against doping and temperature", "of": {"carriers": "electrons"}, "method": {"name": "Boltzmann equation at a constant relaxation time, on HSE06's bands with spin–orbit coupling, as our own script fitted them to its levels and r²SCAN's", "program": "The DFT code and BoltzTraP2 26.3.1", "known_error": "In our only tests with gaps over 1 eV in r²SCAN, on three oxides and TiCoSb, whose gaps reach 2.2 eV, it fell short of all 14 measured coefficients, typically by a third. Our checks add no k-points between the lines that a note describes, so a value can occasionally be off by several times what they show, above all where many bands cross near an edge, as in a supercell."}, "notes": ["Each mass is that of one parabolic band with as many electrons and the same conductivity or Seebeck coefficient.", "The values without an axis are for grains of all orientations side by side.", "While one sign of carrier conducts, the coefficient depends on how the relaxation time changes with energy, and not on its length. The second set of values has scattering in proportion to the density of states, which in doped crystals missed measurements by more, nearly always falling short, and sometimes had the wrong sign.", "The highest power factor is sought among the dopings of 10¹⁷ to 10²¹ per cm³ that give the coefficient the carriers' own sign, and leave the Fermi level within 0.5 eV of the gap.", "Doping only moves the Fermi level in the static crystal's bands, which is crude at 10²¹ per cm³. Phonon drag and polarons are left out, and whether the crystal can be so doped or so heated isn't calculated.", "The remaining notes are on the crystal's structure and ground state.", "The gap in r²SCAN is typically 20 to 30% too narrow, by our tests."], "caution": "Some of these results are doubtful; see the notes after them.", "structure": {"cell": {"a": 9.315, "b": 8.506, "c": 8.828}, "sites": [["Rb", "4c", 0, 0.197, 0.25], ["Rb", "8e", 0.2679, 0, 0], ["I", "4c", 0, 0.7369, 0.25], ["O", "4c", 0, 0.5216, 0.25], ["O", "8f", 0, 0.1639, 0.566], ["O", "8g", 0.1999, 0.741, 0.25]], "relaxed_in": "r²SCAN", "starting_structure": "a calculated one from the Materials Cloud three-dimensional crystals database, as copied in the data set Massive Atomic Diversity"}, "values": {"net_doping_per_cm3": [1e+18, 1e+19, 1e+20, 1e+21], "seebeck_coefficient_microvolt_per_K": {"300 K": [-416, -225, -76, null], "600 K": [-508, -312, -136, null], "900 K": [-562, -365, -180, -51]}, "seebeck_coefficient_with_scattering_by_density_of_states_microvolt_per_K": {"300 K": [-369, -181, -46, null], "600 K": [-456, -262, -91, null], "900 K": [-507, -310, -127, 3]}, "seebeck_coefficient_by_axis_microvolt_per_K": {"a": {"300 K": [-417, -225, -76, null], "600 K": [-508, -312, -135, null], "900 K": [-562, -365, -179, -47]}, "b": {"300 K": [-416, -225, -76, null], "600 K": [-508, -312, -135, null], "900 K": [-562, -365, -179, -49]}, "c": {"300 K": [-417, -225, -76, null], "600 K": [-508, -313, -136, null], "900 K": [-563, -366, -181, -57]}}, "conductivity_over_relaxation_time_1e18_per_ohm_m_s": {"300 K": [0.049, 0.49, 4.6, null], "600 K": [0.047, 0.46, 4.4, null], "900 K": [0.044, 0.43, 4.1, 28]}, "conductivity_over_relaxation_time_by_axis_1e18_per_ohm_m_s": {"a": {"300 K": [0.052, 0.52, 4.8, null], "600 K": [0.049, 0.49, 4.6, null], "900 K": [0.046, 0.46, 4.4, 28]}, "b": {"300 K": [0.048, 0.47, 4.4, null], "600 K": [0.045, 0.44, 4.2, null], "900 K": [0.042, 0.42, 4.0, 26]}, "c": {"300 K": [0.048, 0.48, 4.5, null], "600 K": [0.046, 0.45, 4.3, null], "900 K": [0.043, 0.43, 4.1, 28]}}, "fermi_level_above_the_conduction_band_bottom_eV": {"300 K": [-0.06, 0.01, 0.13, null], "600 K": [-0.18, -0.05, 0.11, null], "900 K": [-0.32, -0.13, 0.08, 0.49]}, "conductivity_mass_in_electron_masses": {"300 K": [0.57, 0.58, 0.62, null], "600 K": [0.6, 0.61, 0.64, null], "900 K": [0.65, 0.65, 0.68, 1.0]}, "seebeck_mass_in_electron_masses": {"300 K": [0.55, 0.55, 0.57, null], "600 K": [0.56, 0.56, 0.57, null], "900 K": [0.57, 0.57, 0.58, 0.57]}, "highest_power_factor_over_relaxation_time_1e10_W_per_m_K2_s": {"300 K": 3.0, "600 K": 8.1, "900 K": 14}, "doping_at_that_power_factor_per_cm3": {"300 K": 3e+19, "600 K": 9e+19, "900 K": 2e+20}, "seebeck_coefficient_at_that_power_factor_microvolt_per_K": {"300 K": -136, "600 K": -141, "900 K": -147}, "gap_of_these_bands_eV": 3.91}, "ground_state": {"method": "r²SCAN", "program": "dft", "energy_above_hull_meV_per_atom": 0, "magnetic_order": "none"}, "notes_on_the_results": {"notes": ["The bands are r²SCAN's, corrected by a fit to HSE06's own levels at 37 k-points. Near the edges the fit misses a point that is left out of it by about 2 meV, on average.", "The bands have a gap of 3.91 eV, against a gap of 2.71 eV in r²SCAN with spin–orbit coupling.", "Within 0.3 eV of their bottom, the conduction bands have minima at Γ (one valley).", "The sums count the calculated bands' states within 1.2 eV of the band edges, with BoltzTraP2's limit on the Fermi function's argument (fd._FD_XMAX) set to 60. For the second set, our script finds the mean squared velocity at each energy in bins of 0.005 meV, on up to eight randomly shifted k-meshes.", "BoltzTraP2 interpolated the bands from 240 k-points that symmetry leaves distinct, and misses further points near the edges by about 1 meV. The crystal's lattice planes lie up to 8.8 Å apart, so each k-point near a band edge was put on a line of 12 across the zone, at right angles to those planes. As a check, the sums were repeated with lines of half as many, and with a Fourier series that is smoother from one line to the next, each time with other random shifts. That changes the given tables of Seebeck coefficients and conductivities by 3% or less, with a coefficient's size taken as at least 86 μV/K and at most 500.", "A null Seebeck coefficient at one doping is where the Fermi level would lie over 0.5 eV beyond the gap, which wasn't calculated."]}, "run_times": {"this_property": ["r²SCAN+SOC single point with band energies, 5 runs (18 atoms, 32 k-points): from 12 s (bands at 8 k-points) to 42 s (bands at 53 k-points) on 16 vCPUs, summing to 1.8 min.", "Gaussian-process model of a hybrid's correction to the bands, 3 runs: 1 s each on 4 vCPUs (Intel Xeon), summing to 3 s.", "HSE06+SOC single point with band energies, 3 runs (18 atoms, 16 k-points, light settings): from 50 s (bands at 9 k-points) to 61 s (bands at 12 k-points) on 32 vCPUs (AMD EPYC), summing to 2.7 min.", "r²SCAN+SOC single point with band energies, 2 runs (18 atoms, 32 k-points, bands at 83 k-points): 41 to 79 s each on 16 vCPUs (Intel Xeon).", "BoltzTraP2, band interpolation and Boltzmann transport, 3 runs (18 atoms, 12 bands): from 9 s (162 irreducible k-points) to 13 s (240 irreducible k-points) on 4 vCPUs (AMD EPYC), summing to 34 s.", "BoltzTraP2, band interpolation and search for valleys (18 atoms, 12 bands, 80 irreducible k-points): 2 s on 4 vCPUs (AMD EPYC).", "Together these used 2.5 vCPU-hours."]}}